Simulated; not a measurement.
{"material": "amorphous Mg₄₅Ca₃₆Zr₁₉", "nominal_atomic_percent": {"Ca": 36.0, "Mg": 45.0, "Zr": 19.0}, "how_its_cells_were_made": "The learned potential PET-MAD-S 1.6 cooled 6 melts of about 100 atoms (starting temperature 1900 to 2000 K) at 20 to 22 K/ps, with its pressure corrected to DFT's, to 45% of their starting temperature, and then to 300 K in a few ps. VASP, in r²SCAN at one k-point, without spin, then relaxed each glass's atoms and volume at 0 K. So fast a quench leaves more disorder than a real glass has, and the composition may really crystallise or unmix.", "caution": "Some of these results are doubtful; see the notes after them.", "cell": "Number 2 of 6. One cell's values scatter about the glass's.", "atoms_in_the_cell": {"Ca": 36, "Mg": 45, "Zr": 19}, "structure": {"method": "A learned potential's quench, relaxed in r²SCAN by VASP.", "cubic_cell_side_angstrom": 14.423, "positions_angstrom": {"Ca": [[3.5, 8.71, 4.65], [0.81, 4.13, 10.89], [14.06, 8.98, 2.11], [3.08, 1.79, 12.66], [3.01, 11.24, 2.07], [1.94, 0.35, 5.71], [7.66, 11.18, 0.16], [14.32, 4.13, 5.67], [13.3, 12.86, 1.82], [6.45, 11.48, 10.72], [11.86, 7.1, 5.35], [5.95, 1.21, 10.03], [2.11, 0.51, 1.75], [13.26, 1.54, 13.78], [1.82, 12.13, 13.28], [1.79, 7.76, 8.4], [5.73, 8.01, 1.87], [5.17, 13.62, 14.08], [4.78, 2.76, 6.5], [4.5, 10.23, 7.72], [5.85, 0.35, 3.69], [6.89, 3.54, 12.44], [10.62, 3.52, 6.96], [5.77, 6.54, 7.0], [4.3, 4.84, 9.8], [7.56, 12.1, 6.26], [10.6, 1.71, 2.13], [12.77, 0.36, 5.0], [0.64, 11.07, 5.36], [0.21, 14.29, 10.71], [3.76, 5.42, 13.66], [8.03, 4.59, 1.35], [8.42, 6.4, 4.43], [9.38, 12.75, 2.96], [12.84, 9.33, 7.82], [2.35, 6.03, 2.59]], "Mg": [[14.35, 9.42, 13.27], [8.91, 9.53, 3.07], [11.75, 10.56, 4.12], [11.03, 7.4, 2.09], [3.67, 13.41, 10.84], [6.1, 11.32, 3.18], [0.56, 7.48, 5.19], [9.6, 9.41, 6.11], [2.74, 3.04, 3.76], [2.69, 1.36, 9.01], [13.57, 5.61, 2.6], [13.92, 7.3, 11.0], [7.74, 1.01, 0.66], [8.15, 14.32, 12.21], [5.35, 4.87, 3.76], [6.44, 7.2, 13.07], [7.44, 3.96, 8.28], [11.48, 4.77, 0.54], [7.98, 3.02, 4.58], [13.92, 2.52, 2.69], [4.74, 9.84, 13.26], [0.37, 10.86, 10.27], [2.52, 8.46, 0.34], [1.26, 3.61, 0.54], [13.85, 13.14, 7.59], [4.95, 13.78, 7.61], [11.07, 4.38, 3.7], [10.01, 2.57, 13.02], [12.21, 5.04, 12.12], [2.92, 5.51, 5.9], [9.63, 0.43, 5.41], [4.85, 2.76, 1.26], [12.21, 2.69, 10.16], [14.17, 1.78, 8.07], [9.44, 6.66, 7.73], [0.14, 6.33, 13.99], [7.38, 8.95, 8.38], [2.32, 7.81, 11.8], [8.77, 8.08, 0.48], [3.17, 10.49, 10.63], [3.95, 12.15, 5.24], [6.66, 9.16, 5.16], [12.79, 5.65, 8.58], [5.1, 8.17, 10.46], [7.64, 1.04, 7.25]], "Zr": [[7.64, 6.56, 10.3], [9.03, 13.16, 9.17], [11.19, 0.39, 8.16], [10.92, 12.23, 6.85], [11.52, 7.93, 13.41], [11.92, 12.19, 9.75], [9.91, 11.55, 12.1], [12.72, 12.14, 12.88], [11.17, 14.4, 11.36], [12.11, 9.65, 11.12], [10.74, 7.24, 10.42], [9.32, 5.99, 12.75], [9.9, 10.11, 9.17], [2.25, 12.54, 8.34], [10.46, 13.52, 14.24], [9.29, 1.81, 9.78], [8.69, 8.93, 11.88], [9.58, 4.38, 10.35], [11.02, 10.55, 0.52]]}}, "density": {"method": "The volume that VASP's r²SCAN gave after the learned potential's quench.", "known_error": "Against 31 measured amorphous metals it was 3% high on average, and its root-mean-square error in a change was 9%.", "g_per_cm3": 2.36}, "resistivity": {"method": "Calculated by the Kubo–Greenwood formula, in r²SCAN without spin, by our plane-wave PAW DFT code, at 500 eV on a shifted 3×3×3 mesh. The formula's delta function is broadened to a half-width of 0.1 eV at 1/e of its height. The conductivity is averaged over the axes. The structure is VASP's relaxed one, with no thermal motion, so the temperature enters only by the Fermi function. Spin–orbit coupling, localisation beyond the cell, and a real sample's impurities, voids and surfaces are left out.", "known_error": "It narrowly missed our bar on 93 measured amorphous metals with under 40% of Mn, Fe and Co. It was about 10% low on average, and the root-mean-square error of the logarithm was 26% (32% among films), against 53% for one constant. By a split made afterwards, the 71 that are based on transition metals give 21% against 28%, with 83% of clearly different pairs in the right order, where our bar is 85%. All ten that measure over 300 µΩ cm came out at 0.4 to 0.7 of that. Only one of the 93 held nitrogen, and none was a boride or phosphide of an early transition metal.", "at_300_k_microohm_cm": 127.0, "at_other_broadenings_microohm_cm": {"0.05 eV": 126.0, "0.2 eV": 129.0, "0.4 eV": 135.0}, "notes_on_the_results": {"cautions": ["Among the checked alloys that were calculated at 100 to 200 µΩ cm, one constant did as well as this method (22%), so a small difference from another such alloy may not be real."]}}, "density_of_states": {"method": "Our sums over the same levels, in r²SCAN without spin, by our plane-wave PAW DFT code, each broadened by exp(−x²/s²) with s = 0.15 eV, and counting both spins.", "known_error": "It wasn't checked against measurements. A measured Sommerfeld coefficient is larger than the bare one, by the electrons' coupling to vibrations and spins.", "at_the_fermi_level_per_ev_and_atom": 0.82}, "notes_on_the_results": {"caution": ["Some or all of this alloy's cells have partly unmixed, into domains about as wide as a cell. So the values can depend on the cell's size, and needn't be a uniform glass's."]}, "run_times": ["r²SCAN ground state and Kubo–Greenwood sums in our DFT code (100 atoms): 433 s on 16 vCPUs (AMD EPYC)."]}